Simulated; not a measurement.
{"formula": "CrSnSe3", "space_group": "P2_1/m", "property": "electric field gradients and quadrupole couplings", "method": {"name": "r²SCAN+rVV10", "program": "dft", "known_error": "In our tests on 74 crystals, none a known magnet or with a U, 83 quadrupole couplings lay typically 10% from the measured ones, but small ones can be far off, and in four salts with nearly degenerate d orbitals Fe's Mössbauer splittings were mostly 1.6 to 3 times too large."}, "notes": ["The gradients are for atoms at rest. Vzz is the tensor's principal value of largest size. A coupling is the size of eQVzz/h, for the isotope's tabulated quadrupole moment Q (Stone, IAEA, INDC(NDS)-0833, 2021). A site's number counts its element's sites in the structure's order.", "Spin–orbit coupling is left out, which can move the gradients at and beside Sn. In our tests it moved some heavy elements' by next to nothing, and Bi's in Bi₂Se₃ by over half.", "The gradients are those of the magnetic state, whose order, uneven filling of the orbitals or slight distortion can give a site a gradient or an asymmetry that the structure's symmetry forbids. Where it makes a site's atoms differ, the largest is given. An NQR line leaves out the hyperfine field of that order, which would split it.", "The remaining notes are on the crystal's structure and ground state.", "Without a U, r²SCAN+rVV10 can turn an insulating sulfide or selenide with moments into a metal, as r²SCAN did GaV₄S₈ in our tests, though most such metals had no gap in HSE06 either.", "r²SCAN+rVV10 can give a metal moments that are too large, or that the real one lacks, and can choose the wrong order."], "caution": "Some of these results are doubtful; see the notes after them.", "structure": {"cell": {"a": 6.701, "b": 3.796, "c": 9.208, "beta": 89.25}, "sites": [["Cr", "2e", 0.0767, 0.25, 0.3313], ["Sn", "2e", 0.4257, 0.25, 0.7038], ["Se", "2e", 0.0627, 0.25, 0.8197], ["Se", "2e", 0.3756, 0.25, 0.1579], ["Se", "2e", 0.7732, 0.25, 0.5095]], "relaxed_in": "r²SCAN+rVV10", "starting_structure": "a calculated one from the Alexandria database"}, "values": {"sites": {"Cr": {"Vzz_1e21_V_per_m2": -0.6, "asymmetry": 0.55, "Vzz_axis": "along b", "isotope": "53Cr", "quadrupole_coupling_size_MHz": 2.18, "highest_NQR_line_MHz": 1.14}, "Sn": {"Vzz_1e21_V_per_m2": -4.48, "asymmetry": 0.57}, "Se1": {"Vzz_1e21_V_per_m2": 18.5, "asymmetry": 0.5}, "Se2": {"Vzz_1e21_V_per_m2": -13.8, "asymmetry": 0.26}, "Se3": {"Vzz_1e21_V_per_m2": 7.05, "asymmetry": 0.44}}}, "ground_state": {"method": "r²SCAN+rVV10", "program": "dft", "energy_above_hull_meV_per_atom": 39, "magnetic_order": "antiferromagnetic"}, "notes_on_the_results": {"notes": ["By Löwdin's projections, Cr's d orbitals hold 4.74 electrons, and dxy + dx²−y² − (dxz + dyz)/2 − dz² is −0.01, with z along the axis of Vzz. These counts move charge from anions to cations, so they compare only between sites with like neighbours, and to about 0.03 electron. A positive imbalance makes Vzz more positive, but uneven p orbitals, which aren't counted, often outweigh it.", "At Sn, Se1, Se2 and Se3, a coarser mesh of k-points may change the gradient by up to a quarter, or by 0.04 × 10²¹ V/m² where it is small."]}, "run_times": {"this_property": ["r²SCAN+rVV10 single point with electric field gradients, 2 runs (10 atoms, spin-polarised): 4.1 min (770 k-points) and 7.6 min (1,680 k-points) on 16 vCPUs (AMD EPYC).", "r²SCAN+rVV10 single point (10 atoms, 396 k-points, spin-polarised): 2.2 min on 16 vCPUs (AMD EPYC).", "Together these used 3.7 vCPU-hours."]}}